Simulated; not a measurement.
{"formula": "PdGeS3", "space_group": "Cmc2_1", "property": "spin–orbit splittings at the band edges", "method": {"name": "r²SCAN with spin–orbit coupling", "program": "dft", "known_error": "In our tests on 11 semiconductors with no atom heavier than tellurium, r²SCAN's split-off energies were typically 5% under the measured ones (in Carrier and Wei, arXiv:cond-mat/0403409), while its gaps are usually too narrow, and its spin splittings have had only one test against measurement (Sakano et al., arXiv:1205.3005)."}, "notes": ["The bands, and so the gap, were made self-consistent with spin–orbit coupling, with no atom moved.", "Coordinates of k are in the reciprocal axes of the conventional cell."], "caution": "The crystal's structure or ground state is in some doubt; see the notes after the results.", "structure": {"cell": {"a": 3.45, "b": 20.711, "c": 6.006}, "sites": [["Pd", "4a", 0, 0.172, 0], ["Ge", "4a", 0, 0.3865, 0.0457], ["S", "4a", 0, 0.0495, 0.6298], ["S", "4a", 0, 0.2942, 0.2492], ["S", "4a", 0, 0.3827, 0.6731]], "relaxed_in": "r²SCAN+rVV10", "starting_structure": "a calculated one from the Alexandria database"}, "values": {"r²SCAN_gap_without_the_coupling_eV": 0.8, "r²SCAN_gap_with_the_coupling_eV": 0.78, "valence_top_at": "Γ", "conduction_bottom_at": "near k = (0.22, 0.06, 0.46)", "valence_spin_splitting_meV": 0, "valence_spin_splitting_coefficient_α_eV_Å": "under 0.05", "conduction_spin_splitting_meV": 42}, "ground_state": {"method": "r²SCAN+rVV10", "program": "dft", "energy_above_hull_meV_per_atom": 75, "magnetic_order": "none"}, "notes_on_the_results": {"notes": ["Without the coupling, neither edge is a threefold level that lies clear of the other bands, so no split-off energy is given.", "Spins at the valence edge: the band's two branches lie within 1 meV of each other. Near Γ they have no splitting that is linear in k, or one with a coefficient under 0.05 eV Å. The fit gives about 0.014, which is too small to be resolved here.", "Spins at the conduction edge: the next level's spin isn't opposed to the edge's. The edge and the nearest level with an opposed spin lie 42 meV apart. The edge is a valley away from the k-points at which time reversal makes them meet, so it has no linear coefficient.", "The remaining notes are on the crystal's structure and ground state.", "The crystal lies 75 meV per atom above another structure of this formula, one from the Materials Project in space group C2/m.", "At its size, the gap in r²SCAN+rVV10 is typically 20 to 40% too narrow, by our tests, and can be under half the real one."]}, "run_times": {"this_property": ["r²SCAN single point, 2 runs (10 atoms): 13 s (60 k-points) and 18 s (240 k-points) on 4 vCPUs (AMD EPYC).", "r²SCAN single point with band energies (10 atoms, 135 k-points, bands at 123 k-points): 13 s on 16 vCPUs (AMD EPYC).", "r²SCAN single point with band energies, 2 runs (10 atoms, 135 k-points): 15 s (bands at 21 k-points) and 15 s (bands at 15 k-points) on 4 vCPUs (AMD EPYC).", "r²SCAN+SOC single point with band energies (10 atoms, 80 k-points, with a search for the band edges over many further k-points): 29 s on 16 vCPUs (AMD EPYC).", "Together these used 15 vCPU-minutes."]}}